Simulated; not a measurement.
{"formula": "YSc2HfN4", "space_group": "P2/m", "property": "Bader charges", "method": {"name": "r²SCAN, with Bader's analysis of the density", "program": "our DFT code", "known_error": "In our tests on over 100 crystals, our DFT code's and VASP's mean charges of an element differed by 0.01 e in the median, and by about 0.3 e at most, in perchlorates, where our DFT code's match a calculation with all the electrons."}, "notes": ["Sites are numbered by element in the order of the structure's list, and are given only where an element's atoms differ by 0.05 e or more.", "A Bader charge is not an oxidation state: in a salt it's usually smaller, and in an alloy it also counts how the atoms share the space.", "Our own script averages the atoms' charges, and gives any maximum of the density on a bond between two like atoms of a non-metal or metalloid to those atoms.", "Electrons between the atoms, as in an electride, count as an atom's unless the density has a maximum there.", "The values leave out spin–orbit coupling."], "values": {"mean_charges_e": {"Y": 1.88, "Sc": 1.83, "Hf": 2.22, "N": -1.94}, "charges_of_unlike_sites_e": {"Sc1": 1.8, "Sc2": 1.86}, "mean_basin_volumes_Å3": {"Y": 11.9, "Sc": 9.1, "Hf": 11.2, "N": 14.0}}, "structure": {"cell": {"a": 5.611, "b": 3.252, "c": 5.659, "beta": 109.42}, "sites": [["Y", "1a", 0, 0, 0], ["Sc", "1e", 0.5, 0.5, 0], ["Sc", "1g", 0.5, 0, 0.5], ["Hf", "1f", 0, 0.5, 0.5], ["N", "2m", 0.2495, 0, 0.7387], ["N", "2n", 0.2565, 0.5, 0.2655]], "relaxed_in": "r²SCAN", "starting_structure": "a calculated one from the Alexandria database"}, "ground_state": {"method": "r²SCAN", "program": "our DFT code", "energy_above_hull_meV_per_atom": 50, "magnetic_order": "none"}, "run_times": {"this_property": ["Our DFT code, r²SCAN single point with Bader charges (8 atoms, 960 k-points): 10 s on 16 vCPUs (AMD EPYC)."]}}